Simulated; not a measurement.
{"formula": "Mg3PdZn", "space_group": "C2/m", "property": "Bader charges", "method": {"name": "r²SCAN, with Bader's analysis of the density", "program": "our DFT code", "known_error": "In our tests on over 100 crystals, our DFT code's and VASP's mean charges of an element differed by 0.01 e in the median, and by about 0.3 e at most, in perchlorates, where our DFT code's match a calculation with all the electrons."}, "notes": ["Sites are numbered by element in the order of the structure's list, and are given only where an element's atoms differ by 0.05 e or more.", "A Bader charge is not an oxidation state: in a salt it's usually smaller, and in an alloy it also counts how the atoms share the space.", "Our own script averages the atoms' charges, and gives any maximum of the density on a bond between two like atoms of a non-metal or metalloid to those atoms.", "Electrons between the atoms, as in an electride, count as an atom's unless the density has a maximum there."], "structure": {"cell": {"a": 13.497, "b": 4.591, "c": 5.696, "beta": 97.9}, "sites": [["Mg", "4i", 0.0117, 0, 0.2531], ["Mg", "4i", 0.2078, 0, 0.651], ["Mg", "4i", 0.3836, 0, 0.0319], ["Pd", "4i", 0.1975, 0, 0.1484], ["Zn", "4i", 0.4054, 0, 0.5289]], "relaxed_in": "r²SCAN", "starting_structure": "a calculated one from the Alexandria database"}, "values": {"mean_charges_e": {"Mg": 1.47, "Pd": -2.73, "Zn": -1.67}, "charges_of_unlike_sites_e": {"Mg1": 1.39, "Mg2": 1.55, "Mg3": 1.47}, "mean_basin_volumes_Å3": {"Mg": 7.0, "Pd": 36.5, "Zn": 30.0}}, "ground_state": {"method": "r²SCAN", "program": "our DFT code", "energy_above_hull_meV_per_atom": 58, "magnetic_order": "none"}, "run_times": {"this_property": ["Our DFT code, r²SCAN single point with Bader charges (10 atoms, 576 k-points): 16 s on 16 vCPUs (AMD EPYC)."]}}